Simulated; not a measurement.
{"formula": "GdOF", "space_group": "R-3m", "property": "altermagnetism and spin splitting", "method": {"name": "r²SCAN", "program": "dft", "known_error": "Its classing of a given order agreed with a second analysis for all 137 antiferromagnets in our tests, so it is as sure as the calculated order and structure."}, "notes": ["These values belong to the calculated collinear order, which may well not be the real one, and another order would have others.", "In the calculated order, spins are opposed in all of the Gd–Gd pairs at 3.64 Å and in none at 3.86 Å. The real crystal's pattern can be another.", "The remaining notes are on the crystal's structure and ground state.", "The gap in r²SCAN is typically 20 to 30% too narrow, by our tests.", "r²SCAN can choose the wrong magnetic order, or give one to a crystal that really has none."], "structure": {"cell": {"a": 3.861, "c": 19.27}, "sites": [["Gd", "6c", 0, 0, 0.2415], ["O", "6c", 0, 0, 0.1218], ["F", "6c", 0, 0, 0.3699]], "relaxed_in": "r²SCAN", "starting_structure": "a calculated one from the Materials Project"}, "values": {"is_altermagnet": false, "largest_spin_moment_within_a_sphere_μB": 6.87}, "ground_state": {"method": "r²SCAN", "program": "dft", "energy_above_hull_meV_per_atom": 0, "magnetic_order": "antiferromagnetic"}, "notes_on_the_results": {"notes": ["It isn't an altermagnet, since an inversion takes one spin's atoms to the other's, which makes the two spins' bands the same at every k-point. None of the orders that were searched is one."]}}